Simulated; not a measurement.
{"formula": "Ba3Co(CN)3", "space_group": "P6_3/m", "property": "relaxed structure and formation energy", "method": {"name": "r²SCAN", "program": "dft", "known_error": "On compounds other than oxides and halides in our tests, it missed measured formation enthalpies by 0.06 eV per atom and volumes by 1.6% on average. Its competing phases and elements may have used one too. Put on one zero, their energies agreed within 0.13 meV per atom in nine of ten, but about one magnetic run in fifty ended in another state."}, "notes": ["The hull is built from a list of measured and predicted phases of these elements, in the same method. Most of those were relaxed by a learned potential and then loosely by DFT, which in a few left the potential's cell as it was.", "In our tests the cohesive energies of 22 transition metals missed by 0.4 eV per atom on average, and a compound carries its elements' errors in proportion.", "Our list of phases has no other structure of this formula, so none was compared.", "The relaxed crystal is itself among the listed phases, one from the Materials Project."], "values": {"formation_energy_eV_per_atom": -0.734, "energy_above_hull_meV_per_atom": 0, "cohesive_energy_eV_per_atom": 5.54, "band_gap_eV": 0.79, "gap_is_direct": false, "least_direct_gap_eV": 1.37, "density_g_per_cm3": 4.43, "volume_Å3_per_atom": 20.56, "magnetic_order": "none", "dimensions_of_bonding": 3, "is_polar": false, "nearest_neighbours_Å": {"C–N": 1.24, "Co–C": 1.75, "Ba–N": 2.76}, "neighbours": {"Ba": "5 N at 2.76 to 3.33 Å and 4 C (1 at 2.96, 2 at 2.99 and 1 at 3.04 Å)", "Co": "3 C at 1.75 Å [CoC₃ trigonal plane]", "C": "1 N at 1.24 Å, 1 Co at 1.75 Å (N–C–Co 179°) and 4 Ba (1 at 2.96, 2 at 2.99 and 1 at 3.04 Å)", "N": "1 C at 1.24 Å and 5 Ba at 2.76 to 3.33 Å"}, "shortest_distances_of_other_pairs_Å": {"Ba–Co": 3.47}, "lowest_mixture_of_other_formulas": [{"formula": "BaCN2", "space_group": "I4/mcm", "share_of_atoms": 0.565, "formation_energy_eV_per_atom": -0.941, "structure_is_from": "our own calculations"}, {"formula": "Ba2C3", "space_group": "C2/m", "share_of_atoms": 0.265, "formation_energy_eV_per_atom": -0.136, "structure_is_from": "our own calculations"}, {"formula": "Co", "share_of_atoms": 0.1}, {"formula": "Ba3N", "space_group": "P6_3/mcm", "share_of_atoms": 0.071, "formation_energy_eV_per_atom": -0.453, "structure_is_from": "the Materials Project"}], "energy_above_that_mixture_meV_per_atom": -135}, "structure": {"cell": {"a": 9.069, "c": 5.775}, "sites": [["Ba", "6h", 0.3775, 0.0691, 0.25], ["Co", "2c", "1/3", "2/3", 0.25], ["C", "6h", 0.156, 0.6941, 0.25], ["N", "6h", 0.0317, 0.7155, 0.25]], "relaxed_in": "r²SCAN", "before_relaxation": {"source": "a calculated one from the Materials Project", "space_group": "P6_3/m", "cell": {"a": 9.12, "c": 5.829}, "sites": [["Ba", "6h", 0.3783, 0.0698, 0.25], ["Co", "2c", "1/3", "2/3", 0.25], ["C", "6h", 0.1554, 0.6973, 0.25], ["N", "6h", 0.0335, 0.7228, 0.25]]}}, "notes_on_the_results": {"notes": ["DFT reaches this structure both by itself and after a learned potential has taken the relaxation's first steps. No distortion of lower symmetry was looked for, except any that an order of spins or orbitals brings, so the crystal may be unstable against one.", "Through its 5 N, Ba shares edges with 6 Ba, and corners with 8 Ba (Ba–N–Ba 91 to 161°). That count leaves out Co and C.", "The formation energy is relative to bcc Ba, ferromagnetic fcc Co (lower in r²SCAN than its usual form), graphite and N₂ molecules.", "No moments survive from a start with parallel spins.", "The band gap is indirect, from H to Γ. The least direct gap lies at a point near k = (0, 0, 0.27). Here k is in the reciprocal axes of the conventional cell.", "At its size, the gap in r²SCAN is typically 20 to 40% too narrow, by our tests, and can be under half the real one."]}, "run_times": {"relaxation_and_ground_state": ["r²SCAN single point, 7 runs (20 atoms): from 14 s to 23 s (both of those: 36 k-points, spin-polarised) on 4 vCPUs (AMD EPYC), summing to 1.9 min.", "r²SCAN relaxation, 2 runs (20 atoms): 10 s (36 k-points, 5 steps) and 11 s (80 k-points, 6 steps) on 16 vCPUs (AMD EPYC).", "r²SCAN single point with band energies, 2 runs (20 atoms, 96 k-points): 9 s (bands at 49 k-points) and 11 s (bands at 14 k-points) on 16 vCPUs (AMD EPYC).", "Together these used 19 vCPU-minutes."]}}